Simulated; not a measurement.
{"formula": "Ni3Rh2Ir2", "space_group": "C2/m", "property": "magnetic ground state among collinear orders", "method": {"name": "r²SCAN", "program": "dft", "known_error": "On metals of V to Ni other than oxides and halides in our tests, it told rightly whether a magnet has a net moment or is an antiferromagnet in 82 of 96, made strong magnets' net moments 14% too large on average, and gave moments to 13 of 22 that have no magnetic order. Its competing phases and elements may have used any of our builds. Put on one zero, their energies agreed within 0.13 meV per atom in nine of ten, but about one magnetic run in fifty ended in another state."}, "notes": ["The moments are spins alone, and a site's is that within a sphere whose radius is about 0.4 of its atom's shortest bond.", "A label such as Ni1 counts that element's sites, in the structure's order.", "The values with spin–orbit coupling rest on a further run, with no atom moved and the spins started along c. All the others leave it out.", "Moments that are too large can reverse the polarisation's sign, as they do in iron.", "In our tests r²SCAN made most magnetic metals' net moments too large, a few by over half. A weak moment can be several times too large, and even a large one may not be real."], "caution": "Some of these results are doubtful; see the notes after them.", "values": {"magnetic_order": "ferromagnetic", "kind_of_order_is_decided_in_this_method": true, "net_moment_μB_per_formula_unit": 2.75, "magnetisation_T": 0.36, "site_moments_μB": {"Ni1": 0.71, "Ni2": 0.55, "Rh": 0.3, "Ir": 0.24}, "spin_polarisation_at_fermi_level_percent": -2, "with_spin_orbit": {"sizes_of_spin_moments_μB": {"Ni": {"from": 0.53, "to": 0.68}, "Rh": 0.3, "Ir": 0.22}, "net_spin_moment_μB_per_formula_unit": 2.63}, "without_it_on_the_same_k_points": {"sizes_of_spin_moments_μB": {"Ni": {"from": 0.56, "to": 0.71}, "Rh": 0.31, "Ir": 0.24}, "net_spin_moment_μB_per_formula_unit": 2.77}, "list_of_orders": [{"order": "parallel spins", "energy_meV_per_magnetic_atom": 0}, {"order": "spins opposed in none of the Ni1–Ni1 pairs at 3.66 Å, all of the Ir–Ir pairs at 4.45 Å and all of the Ni1–Ni1 pairs at 5.84 Å (0.6 μB on only 1/3 of the Ni and 0.1 μB on Rh)", "energy_meV_per_magnetic_atom": 12.8}, {"order": "spins opposed in all of the Ni2–Ni2 pairs at 2.60 Å, none at 2.63 Å, none of the Ni1–Ni1 pairs at 3.66 Å and none at 5.84 Å (0.2 to 0.6 μB on Ni and no moment on Ir)", "energy_meV_per_magnetic_atom": 18.1}]}, "structure": {"cell": {"a": 8.321, "b": 3.66, "c": 5.845, "beta": 97.16}, "sites": [["Ni", "2a", 0, 0, 0], ["Ni", "4i", 0.1444, 0, 0.431], ["Rh", "4i", 0.4305, 0, 0.2855], ["Ir", "4i", 0.2845, 0, 0.8495]], "relaxed_in": "r²SCAN", "starting_structure": "a calculated one from the Alexandria database"}, "ground_state": {"method": "r²SCAN", "program": "dft", "energy_above_hull_meV_per_atom": 36}, "notes_on_the_results": {"notes": ["By their coarse meshes of k-points, the list's energies can be several meV off.", "The polarisation is averaged over about 0.1 eV, and is negative since it favours the minority spin.", "This is the lowest state found from 33 collinear starts. The list's distances and energies, per Ni, are from rougher runs with fewer k-points, on the structure relaxed from parallel spins. With the two compared states relaxed and with the full k-points, the best other state lies 13.0 meV per Ni higher. The list leaves out further states, from +18.2 up."]}}